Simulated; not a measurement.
{"formula": "Cu3TaNbO8", "space_group": "P1", "property": "band gap and magnetic moments under pressure", "method": {"name": "r²SCAN, from cells of slightly less and more volume with the shape and atoms relaxed, at 0 K", "program": "dft", "known_error": "In our tests of r²SCAN on nine mostly stiff crystals without moments, the gap's dE/d ln V was on average 1.0 eV from the measured one and its dE/dP 7 meV per GPa, though a soft crystal's error per GPa can be many times that, and those tests say nothing of a magnet's slopes."}, "notes": ["The slopes leave out spin–orbit coupling, which can change them.", "The remaining notes are on the crystal's structure and ground state.", "r²SCAN can choose the wrong magnetic order, or give one to a crystal that really has none."], "caution": "Some of these results are doubtful; see the notes after them.", "structure": {"cell": {"a": 5.191, "b": 5.453, "c": 6.028, "alpha": 73.53, "beta": 82.71, "gamma": 66.31}, "sites": [["Cu", "1a", 0, 0, 0], ["Cu", "1a", 0.0777, 0.8587, 0.5204], ["Cu", "1a", 0.5384, 0.9296, 0.7612], ["Ta", "1a", 0.3161, 0.3922, 0.1093], ["Nb", "1a", 0.7601, 0.4669, 0.415], ["O", "1a", 0.1759, 0.1898, 0.3913], ["O", "1a", 0.2743, 0.1857, 0.928], ["O", "1a", 0.3005, 0.7264, 0.8616], ["O", "1a", 0.3675, 0.6135, 0.3585], ["O", "1a", 0.7095, 0.2406, 0.1615], ["O", "1a", 0.7781, 0.1307, 0.6601], ["O", "1a", 0.8032, 0.6736, 0.5934], ["O", "1a", 0.9031, 0.6653, 0.1315]], "relaxed_in": "r²SCAN", "starting_structure": "a calculated one from the Materials Project"}, "values": {"gap_slope_with_pressure_meV_per_GPa": null, "gap_slope_with_log_volume_eV": null, "least_direct_gap_slope_with_log_volume_eV": 1.67, "log_moment_slope_with_log_volume": 0.12, "hydrostatic_bulk_modulus_GPa": 101}, "ground_state": {"method": "r²SCAN", "program": "dft", "energy_above_hull_meV_per_atom": 35, "band_gap_eV": 1.1, "band_gap_with_spin_orbit_eV": 1.1, "magnetic_order": "antiferromagnetic"}, "notes_on_the_results": {"notes": ["With 2% less and more volume (steps of 0.02 in ln V), and the shape and atoms relaxed, in the same magnetic order, the pressure changes by +2.17 and −1.88 GPa, which is a bulk modulus of 101 GPa. Each 1% of volume changes a by 0.22%, b by 0.06% and c by 0.50%, and the angles too.", "The r²SCAN gap changes by −36 meV when squeezed and by +23 meV when stretched. Those make no single slope. The squeezed side alone gives a dE/d ln V of 1.78 eV and the stretched side 1.17, and neither counts as a result.", "The least direct gap changes by −37 meV when squeezed and by +30 meV when stretched, so its dE/d ln V is 1.67 eV and its dE/dP is −16.5 meV per GPa.", "The integral of the spin density's size, which is 0.24 μB per atom, changes by −0.23% when squeezed and by +0.24% when stretched, so d ln m/d ln V is 0.12.", "The remaining notes are on the crystal's structure and ground state.", "Without a U, the gap in r²SCAN of a compound with moments on an open d shell can be several times too narrow."]}, "run_times": {"this_property": ["r²SCAN relaxation in a fixed cell, 9 runs (26 atoms, 144 k-points, spin-polarised): from 81 s to 3.5 min (both of those: 5 steps) on 16 vCPUs, summing to 21 min.", "r²SCAN single point with band energies, 3 runs (26 atoms, 144 k-points, spin-polarised): from 82 s to 88 s (both of those: bands at 96 k-points) on 16 vCPUs (Intel Xeon), summing to 4.3 min.", "Together these used 6.7 vCPU-hours."]}}